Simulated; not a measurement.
{"formula": "SrMgInSn2", "space_group": "I-4m2", "property": "relaxed structure and formation energy", "method": {"name": "r²SCAN", "program": "dft", "known_error": "On alloys and other crystals with few anions or none in our tests, it missed measured formation enthalpies by 0.05 eV per atom and volumes by 1.5% on average. Its competing phases and elements may have used any of our builds. Put on one zero, their energies agreed within 0.13 meV per atom in nine of ten, but about one magnetic run in fifty ended in another state."}, "notes": ["A learned potential took the relaxation's first steps, and DFT finished it. No distortion of lower symmetry was looked for, except any that an order of spins or orbitals brings, so the crystal may be unstable against one.", "The values with spin–orbit coupling rest on a further run, with no atom moved. All the others leave it out.", "The hull is built from a list of measured and predicted phases of these elements, in the same method. Most of those were relaxed by a learned potential and then loosely by DFT, which in a few left the potential's cell as it was.", "The states at the Fermi level are averaged over about 0.1 eV.", "Our list of phases has no other structure of this formula, so none was compared.", "r²SCAN puts grey tin, the reference for Sn, about 0.1 eV per atom too far below white tin, the metal (against the real difference in Mehl et al., arXiv:2010.07168). So a metal's formation energy can be about 0.1 eV too high for each Sn atom, as our fit to measured intermetallics also finds, with a wide scatter. That changes its energy above the hull only where elemental Sn is a competing phase."], "structure": {"cell": {"a": 4.617, "c": 13.598}, "sites": [["Sr", "2a", 0, 0, 0], ["Mg", "2c", 0, 0.5, 0.25], ["In", "2d", 0, 0.5, 0.75], ["Sn", "4e", 0, 0, 0.3878]], "relaxed_in": "r²SCAN", "before_relaxation": {"source": "a calculated one from the Alexandria database", "space_group": "I-4m2", "cell": {"a": 4.619, "c": 13.818}, "sites": [["Sr", "2a", 0, 0, 0], ["Mg", "2c", 0, 0.5, 0.25], ["In", "2d", 0, 0.5, 0.75], ["Sn", "4e", 0, 0, 0.3899]]}}, "values": {"formation_energy_eV_per_atom": -0.416, "energy_above_hull_meV_per_atom": 41, "cohesive_energy_eV_per_atom": 2.9, "band_gap_eV": 0.0, "states_at_fermi_level_per_eV_per_atom": 0.32, "unenhanced_sommerfeld_coefficient_mJ_per_K2_per_mol_of_atoms": 0.75, "density_g_per_cm3": 5.32, "volume_Å3_per_atom": 28.98, "magnetic_order": "none", "formation_energy_with_spin_orbit_eV_per_atom": -0.419, "band_gap_with_spin_orbit_eV": 0.0, "states_at_fermi_level_with_spin_orbit_per_eV_per_atom": 0.3, "dimensions_of_bonding": 3, "is_polar": false, "nearest_neighbours_Å": {"In–Sn": 2.97, "Mg–Sn": 2.97, "Sr–Sn": 3.6}, "neighbours": {"Sr": "8 Sn at 3.60 Å, 4 Mg at 4.11 Å and 4 In at 4.11 Å", "Mg": "4 Sn at 2.97 Å, 4 In at 3.26 Å and 4 Sr at 4.11 Å", "In": "4 Sn at 2.97 Å, 4 Mg at 3.26 Å and 4 Sr at 4.11 Å", "Sn": "2 Mg at 2.97 Å, 2 In at 2.97 Å, 1 Sn at 3.05 Å and 4 Sr at 3.60 Å"}, "lowest_mixture_of_other_formulas": [{"formula": "SrInSn", "space_group": "P6_3/mmc", "share_of_atoms": 0.6, "formation_energy_eV_per_atom": -0.633, "structure_is_by_analogy": true}, {"formula": "Mg2Sn", "space_group": "Fm-3m", "share_of_atoms": 0.3, "formation_energy_eV_per_atom": -0.26, "structure_is_from": "the Materials Project"}, {"formula": "Sn", "share_of_atoms": 0.1}], "energy_above_that_mixture_meV_per_atom": 41}, "notes_on_the_results": {"notes": ["The formation energy is relative to fcc Sr (ferromagnetic in r²SCAN, unlike the real metal; the moments lower that metal by about 8 meV per Sr atom), hcp Mg, tetragonal In and grey Sn.", "No moments survive from a start with parallel spins."]}, "run_times": {"relaxation_and_ground_state": ["The learned potential PET-MAD, first guess at the structure, which DFT may not use (5 atoms): 9 s on 4 vCPUs (Intel Xeon).", "r²SCAN single point, 4 runs (5 atoms): from 6 s (243 k-points, light settings) to 16 s (800 k-points) on 4 vCPUs (AMD EPYC), summing to 41 s.", "r²SCAN relaxation (5 atoms, 256 k-points, 5 steps): 17 s on 4 vCPUs (AMD EPYC).", "r²SCAN single point with band energies (5 atoms, 288 k-points, bands at 153 k-points): 16 s on 4 vCPUs (AMD EPYC).", "r²SCAN single point with density of states (5 atoms, 147 k-points, 1,176-point k-mesh for the density of states): 19 s on 4 vCPUs (AMD EPYC).", "r²SCAN+SOC single point with density of states (5 atoms, 147 k-points, 1,176-point k-mesh for the density of states): 17 s on 16 vCPUs (AMD EPYC).", "Together these used 11 vCPU-minutes."]}}